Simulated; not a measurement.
{"formula": "AcNpO4", "space_group": "C2/c", "property": "orbital make-up of the electronic states", "method": {"name": "r²SCAN+U (U = 1 eV on Np), with Löwdin's projections of the states", "program": "dft", "known_error": "We haven't tested it with a U on an f shell, and without a U another choice of orbitals often changes a share by 10 to 60% of itself, and typically moves a centre by 0.1 eV, or by 0.3 for an early metal's d and 0.7 for a metal's p."}, "notes": ["The DFT code projects the states on free atoms' orbitals, made orthogonal by Löwdin's method, and our own script averages over energy, so counts and shares are approximate.", "A shell's centre is the mean energy of the middle 80% of its filled states, over all its element's atoms, and its marks are the means around their 10% and 90% points. Its count includes its share of the bonds, so a formally empty shell has one too.", "What a shell has below the lowest energy that is counted, as in the 2s bands of N, O and F, is left out, so its count can be short.", "Energies are from the valence-band top, and states are counted down to −12 eV. A shell may have gaps between its marks, so its centre is a mean and needn't be a level. Weight in a distant band can pull a mark far out, and the centre too.", "The U lowers the filled states of the shell that it acts on and raises the empty ones, so these figures depend on its size.", "In reality the 5f states of Np are much changed by spin–orbit coupling and by correlation, which are left out, so their figures are only a rough guide.", "The shares of the highest filled and the lowest empty state are means over any states that are degenerate with them. Those within 0.3 eV can differ, since a flatter band nearby can outweigh that state.", "The rest of the states lies in shells that aren't named, such as most elements' outer s, or in no orbital, as between the atoms. Most metals' empty p shells aren't projected on, so their neighbours' counts and shares take in part of that weight.", "The d shells of Ac and Np are wide enough to take in part of the neighbours' states, so their weight in the filled states can be too high.", "The f shell of Ac is empty in the free atom, so its count is mixed in from other states, and its weight in the filled states depends much on the projection.", "The remaining notes are on the crystal's structure and ground state.", "The ground state's moments on neptunium are the spins alone, without the orbital moments that spin–orbit coupling brings. The real moments on neptunium, and their order, may be quite different, or they may vanish.", "r²SCAN+U can choose the wrong magnetic order, or give one to a crystal that really has none."], "caution": "The crystal's structure or ground state is in some doubt; see the notes after the results.", "values": {"filled_shells": {"Ac 6d": {"electrons_per_atom": 1.0, "centre_eV": -3.45, "lower_mark_eV": -4.6, "upper_mark_eV": -2.1}, "Ac 5f": {"electrons_per_atom": 0.4, "centre_eV": -2.74, "lower_mark_eV": -4.2, "upper_mark_eV": -1.7}, "Np 6d": {"electrons_per_atom": 1.5, "centre_eV": -3.9, "lower_mark_eV": -4.7, "upper_mark_eV": -2.6}, "Np 5f": {"electrons_per_atom": 3.6, "centre_eV": -1.81, "lower_mark_eV": -3.4, "upper_mark_eV": -0.4}, "O 2p": {"electrons_per_atom": 4.6, "centre_eV": -2.95, "lower_mark_eV": -4.4, "upper_mark_eV": -1.7}}, "shares_within_0.3_eV_of_the_valence_band_top_percent": {"Np 5f": 68, "O 2p": 27, "Ac 6d": 1, "Np 6d": 1, "Ac 5f": 1, "the rest": 3}, "shares_within_0.3_eV_of_the_conduction_band_bottom_percent": {"Np 5f": 81, "O 2p": 12, "Ac 6d": 2, "Np 6d": 1, "Ac 5f": 1, "the rest": 2}, "shares_of_the_highest_filled_state_percent": {"Np 5f": 63, "O 2p": 33, "Ac 5f": 1, "Np 6d": 1, "the rest": 2}, "shares_of_the_lowest_empty_state_percent": {"Np 5f": 77, "O 2p": 12, "Ac 6d": 6, "Np 6d": 2, "Ac 5f": 1, "the rest": 3}, "other_spins_edge_below_the_valence_band_top_eV": 1.04, "other_spins_edge_above_the_conduction_band_bottom_eV": 0.61, "top_and_bottom_have_opposite_spins": false}, "structure": {"cell": {"a": 7.587, "b": 11.463, "c": 5.632, "beta": 129.58}, "sites": [["Ac", "4e", 0, 0.1305, 0.25], ["Np", "4e", 0, 0.6041, 0.25], ["O", "8f", 0.1675, 0.2759, 0.6887], ["O", "8f", 0.2192, 0.4844, 0.2461]], "relaxed_in": "r²SCAN+U (U = 1 eV on Np)", "starting_structure": "a calculated one from the Open Quantum Materials Database"}, "ground_state": {"method": "r²SCAN+U", "program": "dft", "energy_above_hull_meV_per_atom": 36, "magnetic_order": "ferromagnetic", "kind_of_order_is_decided_in_this_method": false}, "notes_on_the_results": {"notes": ["The remaining notes are on the crystal's structure and ground state.", "The crystal lies 36 meV per atom above another structure of this formula, one from our own calculations in space group C2/c too but with its atoms arranged differently.", "The magnetic order is undecided, since the lowest states are too close to rank with confidence.", "The gap depends on the order: in r²SCAN+U and on the same k-points, another state, with opposed spins and no net moment, has a gap that is 0.11 eV wider.", "The electrons with a U may settle in several states, and this is the lowest that a search found in this cell."]}, "run_times": {"this_property": ["r²SCAN+U single point with density of states (12 atoms, 5×5×5 k-mesh, 11×11×11 k-mesh for the density of states, spin-polarised): 2.7 min on 16 vCPUs (Intel Xeon)."]}}